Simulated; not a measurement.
{"formula": "SmCrO3", "space_group": "Pnma", "property": "relaxed structure and ground state", "method": {"name": "RPBE", "program": "our DFT code", "in_general": "The crystal is relaxed with density functional theory in our DFT code, a plane-wave PAW code, using RPBE, a GGA functional, with spin. DFT starts from a learned potential's guess (PET-MAD or PET-OMat) where that lies near the starting structure, and from the starting structure too where the guess goes far. A few collinear magnetic orders are tried wherever a moment survives, and the relaxation keeps the starting symmetry unless such an order lowers it. All this is at 0 K, for perfectly ordered crystals, without zero-point energy, spin–orbit coupling, a Hubbard U or long-range dispersion forces.", "caveats": ["Sm's empty 4f level may really lie below the conduction band, and narrow the gap.", "Holding 4f in the core can leave false steps in formation energy against La and Lu, which keep it in the valence. We haven't measured them in RPBE. A frozen 4f shell overstates the lanthanides' contraction. In our r²SCAN tests against measured cells, insulators' volumes were typically 2% too large with Pr or Nd and 1 to 2% too small with Dy to Tm, against 0.5% too large with Y, La or Lu.", "Our PAW files hold the 4f electrons of Sm in the core, as those of a trivalent ion, so its 4f moments and levels are left out unless a method treats that shell by name."]}, "notes": ["Sm is calculated as trivalent, with its 4f electrons held in the core, so their moment and levels are left out. Its PAW file is pslibrary's, regenerated by Quantum ESPRESSO 7.5's atomic code with an added f projector that was set by agreement with VASP.", "Holding 4f in the core can leave false steps in formation energy against La and Lu, which keep it in the valence. We haven't measured them in RPBE. A frozen 4f shell overstates the lanthanides' contraction. In our r²SCAN tests against measured cells, insulators' volumes were typically 2% too large with Pr or Nd and 1 to 2% too small with Dy to Tm, against 0.5% too large with Y, La or Lu. Sm's empty 4f level may really lie below the conduction band, and narrow the gap."], "values": {"volume_Å3_per_atom": 11.81, "density_g_per_cm3": 7.04, "formation_energy_eV_per_atom": -2.583, "band_gap_eV": 1.55, "least_direct_gap_eV": 1.58, "magnetic_order_without_4f_moments": "antiferromagnetic", "net_spin_moment_without_4f_moments_μB_per_formula_unit": 0.0, "largest_atomic_spin_moment_without_4f_moments_μB": 2.31}, "structure": {"cell": {"a": 5.633, "b": 7.751, "c": 5.411}, "sites": [["Sm", "4c", 0.06, 0.25, 0.4849], ["Cr", "4a", 0, 0, 0], ["O", "4c", 0.4724, 0.25, 0.5935], ["O", "8d", 0.204, 0.5489, 0.7012]], "relaxed_in": "RPBE", "starting_structure": "a calculated one from the Materials Project", "before_relaxation": {"space_group": "Pnma", "cell": {"a": 5.547, "b": 7.654, "c": 5.352}, "sites": [["Sm", "4c", 0.058, 0.25, 0.4856], ["Cr", "4a", 0, 0, 0], ["O", "4c", 0.474, 0.25, 0.5926], ["O", "8d", 0.2038, 0.5486, 0.7014]]}}, "notes_on_the_results": {"notes": ["Relaxed SmCrO₃: space group Pnma, 20 atoms in the primitive cell, 11.81 Å³ per atom, 7.04 g/cm³", "Neighbours: Sm has 8 O at 2.33 to 2.72 Å [1 more O at 3.17 Å]. Cr has 6 O (2 at 2.01, 2 at 2.02 and 2 at 2.03 Å) [CrO₆ octahedron]. O1 has 2 Cr at 2.01 Å (149° apart) and 2 Sm at 2.33 and 2.40 Å. O2 has 2 Cr at 2.02 and 2.03 Å (150° apart) and 3 Sm (1 at 2.38, 1 at 2.56 and 1 at 2.72 Å). The shortest Sm–Cr distance is 3.15 Å, Sm–Sm 3.79 Å and Cr–Cr 3.88 Å.", "Formation energy: −2.583 eV per atom, from rhombohedral Sm (space group R-3m), antiferromagnetic bcc Cr (space group Im-3m) and O₂ molecules.", "Magnetism: antiferromagnetic, with no net moment. Spins are opposed in all of the Cr–Cr pairs at 3.88 Å and in all at 3.91 Å. The spins form alternating (110) layers, 2.3 Å apart. The pairs that O bridges at over 140° are Cr–O–Cr at 3.88 Å (149°) and 3.91 Å (150°), all opposed. The moments within atomic spheres, whose radii are about 0.4 of each atom's shortest bond and so grow with it, are Cr ±2.31 μB. Sm's 4f moment is left out, since its 4f electrons are held in the core.", "This is the lowest state found from 18 collinear starts. On the structure relaxed from parallel spins, rougher runs with fewer k-points give the states these energies in meV per Cr, by the share of Cr–Cr pairs that are opposed: this order (all at 3.88 Å, all at 3.91 Å and none at 5.42 Å), −36; half at 3.88 Å, all at 3.91 Å and none at 5.42 Å, −30; none at 3.88 Å, all at 3.91 Å and none at 5.42 Å, −26; all at 3.88 Å, half at 3.91 Å and all at 5.42 Å, −26; parallel, 0. With each relaxed and with the full k-points, this state lies 40 meV per Cr below parallel spins. The list leaves out further states, from −24 up.", "Band gap (RPBE): 1.55 eV, indirect, from the zone-boundary point k = (0.5, 0, 0.5) to Γ. The least direct gap is 1.58 eV, at Γ. Here k is in the reciprocal axes of the conventional cell."]}, "run_times": {"this_calculation": ["The learned potential PET-OMat, first guess at the structure, which DFT may not use (20 atoms): 10 s on 4 vCPUs (AMD EPYC).", "Our DFT code, RPBE single point, 21 runs: from 5 s (20 atoms, 24 k-points, spin-polarised, light settings) to 57 s (40 atoms, 18 k-points, spin-polarised, light settings) on 4 vCPUs, summing to 5.1 min.", "Our DFT code, RPBE single point, 2 runs (20 atoms, 180 k-points, spin-polarised): 11 to 17 s each on 16 vCPUs.", "Our DFT code, RPBE relaxation (20 atoms, 36 k-points, spin-polarised, 7 steps): 2.1 min on 4 vCPUs (Intel Xeon).", "Our DFT code, RPBE relaxation, 2 runs (spin-polarised, 6 steps): 16 s (20 atoms, 36 k-points) and 53 s (40 atoms, 24 k-points) on 16 vCPUs (AMD EPYC).", "Our DFT code, RPBE single point with band energies, 3 runs (20 atoms, 180 k-points, spin-polarised): from 15 s (bands at 51 k-points) to 40 s (bands at 100 k-points) on 16 vCPUs, summing to 83 s.", "Together these used 77 vCPU-minutes."]}}